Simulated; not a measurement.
{"reaction": "[Co(H₂O)₆]²⁺ + C₃H₅O₃⁻ ⇌ [Co(C₃H₅O₃)(H₂O)₅]⁺ + H₂O", "what": "Binding of C₃H₅O₃⁻, to give Co(II) with 1 × L-lactate, at a net charge of +1", "ligand": {"name": "L-lactate", "as_a_neutral_molecule": "C₃H₆O₃", "SMILES_without_its_movable_protons,_and_with_its_donors_numbered": "[O-:1][C@@H](C)C([O-:2])=[O:3]"}, "about": "An equilibrium in water at 25 °C and infinite dilution, of the sort that decides what wet etches, cleans and polishes dissolve and keep in solution. A complex here has one central atom, and is given in its lowest form found, with whatever number of bound waters that has. Ions and ligands are crossed to fill series, so many of these species would really precipitate, polymerise or react further, or form too slowly to be seen, and none of that is considered.", "series": ["Binding of C₃H₅O₃⁻, to give M(II) with 1 × L-lactate, at a net charge of +1", "Binding of L, with a charge of −1, to give Co(II) with 1 × L, at a net charge of +1", "Binding of C₃H₅O₃⁻, to give Co(II) with n × L-lactate, at a net charge of +2 − n"], "method": {"solvent": "There are two models of the water, both inside a continuum. The fuller one gives each solute 12 explicit outer waters, beyond any that are bound to its centre. The other has no outer waters. The continuum has no hydrogen bonds, and hydrates small or highly charged ions too weakly, so without outer waters a reaction that neutralises charge is often too favourable by many powers of ten.", "structures": "The learned potential OrbMol-v2, with a cheap continuum and corrections from DFT, searched the number of bound waters, the donors, the protons' places, the shape and the conformation. The lowest forms were then relaxed in B3LYP-D4 by PySCF, in C-PCM water with SMD's radii, with def2-SVP on H to F, def2-TZVP on heavier atoms (less the main groups' f functions), and diffuse functions on N, chalcogens and halogens. They were ranked by their free energy in ωB97M-V, the main method, less 8 kJ/mol for each bound water, which is our estimate of its gain from outer waters. The lowest was given outer waters, as were any close second and any likely form with one or two more bound waters, which may last only among outer ones. The lowest of those was then taken, by that method and the potential's vibrations, or by DFT's own where those were in doubt. It's used in every method. The model with no outer waters uses the form from which that cluster was begun, which needn't be its own lowest. Except under its clusters, a species is described below as it is with no outer waters.", "outer_waters": "The learned potential searched about 250 arrangements of the outer waters on that form, and B3LYP-D4 relaxed the whole of the likeliest cluster in which the solute keeps its protons and ligands. Its vibrations are from one-sided differences of DFT's forces, less the potential's estimate of their anharmonic error. A solute X has the chemical potential of X(H₂O)₁₂, less that of (H₂O)₁₂ at a twelfth of the liquid's concentration. One minimum so stands for the liquid's many arrangements. Bound waters may come off as it relaxes, which leaves more than 12 outer ones, and those further ones are subtracted at water's own chemical potential. The solute's conformation isn't searched again among the waters, so it may keep an inner hydrogen bond that they would really open. A free ligand, or an ion with only water's ligands, usually has the mean of two or three independent searches. Any CCSD(T) value with outer waters is ωB97M-V's, plus what CCSD(T) changes in the reaction without them, in which each proton is for this counted as H₃O⁺ less H₂O. There is none if a species has another form among the waters.", "free_energies": "All methods share the terms for nuclear motion: a rigid rotor with B3LYP-D4's unscaled harmonic vibrations, from differences of its forces, with Grimme's free-rotor entropy for modes under about 100 cm⁻¹. Small imaginary wavenumbers, which waters' nearly free turns often give, count as real. The terms include the spin's multiplicity and the symmetry number, which for a complex and its clusters is that of its donors on the nearest ideal polyhedron, halved if it's chiral and its ligand isn't. A linear complex has the whole molecule's, if that is larger. Other forms, conformers and orbital degeneracy aren't counted. Solutes are at 1 mol/L, and water is the pure liquid.", "energies": "Final energies are single points by PySCF, in the def2-TZVPD basis with density fitting, in SMD's continuum of water at 25 °C, with SMD18's radii for Br and I and at least 2 Å for each metal. Elements past Kr have def2's scalar-relativistic core potentials, and there is no other relativity, no spin–orbit coupling and no counterpoise correction. The second continuum is C-PCM, with 1.2 times the van der Waals radii (1.32 Å for H, and at least 2.4 Å for metals) and no surface tensions. The values in a vacuum are on the same structures. There most ions with two or more negative charges don't bind their last electrons, which only the basis holds in. Open shells are unrestricted. Several fillings of the centre's open shell were tried where its levels lie close.", "water": "With outer waters, a water molecule's chemical potential is the step from (H₂O)₁₂ to (H₂O)₁₃, by the means of about 16 searches of each. Without them, it's that of one molecule in the continuum, at 55.34 mol/L.", "properties": "Charges, spins and Wiberg's bond orders are of ωB97M-V's orbitals in SMD, in intrinsic atomic orbitals that are built on the free atoms' Hartree–Fock orbitals. The frontier levels are that calculation's too, where the lowest empty one is often a diffuse state, and the dipole is about the centre of mass.", "tests": "Of 464 species that were searched again with twice the starts, 13 came out over 14 kJ/mol lower with outer waters, which is 2.5 powers of ten in a constant, and 13 as much higher. The largest fall was 25 kJ/mol. Of 925 searches of outer waters on ions that had several, 1 ended over 25 kJ/mol above their middle one, or the lower of two. Such a stray is left out, but wouldn't be noticed in a complex with a ligand, which nearly always has only one. In 189 reactions with no outer waters, ωB97M-V/def2-QZVPPD was 2.9 kJ/mol from the main method on average (4.2% of their free energies' mean size). In 189 reactions with no outer waters, ωB97M-V by Psi4 was 0.9 kJ/mol from the main method on average (1.3% of their free energies' mean size).", "runs": "The runs below include those on rival forms, whose warnings needn't apply to the forms that are used."}, "results": [{"model": "with 12 outer waters", "equation": "[Co(H₂O)₆]²⁺ + C₃H₅O₃⁻ ⇌ [Co(C₃H₅O₃)(H₂O)₅]⁺ + H₂O", "known_error": "Against 553 binding constants that were measured, or follow from measured constants, ωB97M-V's values with 12 outer waters were 2.5 powers of ten off on average (50% of their mean size), with a mean error of +1.8. The other methods' average misses were: PBE0-D3(BJ) 3.3, r²SCAN-D4 2.9, CCSD(T) 2.5 (on 131). Between like-charged cases that differ only in the ion or the ligand, the 2741 changes were off by 67% of their measured mean size, and 92% of the 1754 of a power of ten or more had the right sign. Within one oxidation state, the 2708 changes were off by 67% of their measured mean size, and 92% of the 1736 of a power of ten or more had the right sign. The check of ωB97M-V, whose marks were 2 powers of ten, 50% and 85%, was missed. For the 172 with a ligand that we class, like this one, as binding by two donors, the mean error was +2.3, with a standard deviation of 1.8. For the 137 with this case's charges, the mean error was +1.3, with a standard deviation of 2.0. For the 52 with this ion, the mean error was +2.8, with a standard deviation of 2.4. For the 6 with this ligand, the mean error was +2.2, with a standard deviation of 1.1.", "scatter": "Independent searches of one solute's outer waters scatter by about 6 kJ/mol, which here is a standard deviation of about 1.3 in the value.", "log₁₀ K of binding": {"ωB97M-V": 4.2, "PBE0-D3(BJ)": 4.2, "r²SCAN-D4": 4.5}, "agreement": "The 3 methods agree in sign, and span 0.3, or 7% of ωB97M-V's value. They share the structures and the model of the water, whose errors aren't in that spread."}, {"model": "with no outer waters", "equation": "[Co(H₂O)₆]²⁺ + C₃H₅O₃⁻ ⇌ [Co(C₃H₅O₃)(H₂O)₅]⁺ + H₂O", "known_error": "Against 553 binding constants that were measured, or follow from measured constants, ωB97M-V's values with no outer waters were 9.3 powers of ten off on average (185% of their mean size), with a mean error of +9.3. The other methods' average misses were: PBE0-D3(BJ) 10.0, r²SCAN-D4 10.1, LC-ωPBE-D3(BJ) 10.4, CCSD(T) 9.1 (on 188). Between like-charged cases that differ only in the ion or the ligand, the 2741 changes were off by 121% of their measured mean size, and 93% of the 1754 of a power of ten or more had the right sign. Within one oxidation state, the 2708 changes were off by 120% of their measured mean size, and 93% of the 1736 of a power of ten or more had the right sign. The check of ωB97M-V, whose marks were 2 powers of ten, 50% and 85%, was missed. For the 172 with a ligand that we class, like this one, as binding by two donors, the mean error was +9.8, with a standard deviation of 4.6. For the 137 with this case's charges, the mean error was +7.7, with a standard deviation of 4.2. For the 52 with this ion, the mean error was +7.8, with a standard deviation of 5.1. For the 6 with this ligand, the mean error was +6.3, with a standard deviation of 2.4.", "log₁₀ K of binding": {"ωB97M-V": 5.4, "PBE0-D3(BJ)": 5.8, "r²SCAN-D4": 6.1, "LC-ωPBE-D3(BJ)": 5.5}, "agreement": "The 4 methods agree in sign, and span 0.7, or 13% of ωB97M-V's value. They share the structures and the model of the water, whose errors aren't in that spread.", "in_another_continuum": {"ωB97M-V in C-PCM": 9.3}}], "free_energy's_parts_kJ_per_mol": {"ωB97M-V energy in a vacuum": -833.8, "ωB97M-V SMD solvation": 782.2, "B3LYP-D4 nuclear motion, with spin and symmetry": 21.0, "total with no outer waters": -30.6, "ωB97M-V change to the model with outer waters": 6.6, "total with 12 outer waters": -24.1}, "species": [{"species": "[Co(H₂O)₆]²⁺", "spin": "quartet", "spins_tried": ["quartet"], "ωB97M-V_⟨S²⟩": 3.754, "coordination_number": 6, "shape": "octahedral", "bonds_to_the_centre": [{"donor": "H₂O", "B3LYP-D4_lengths_Å": [2.112, 2.113, 2.113, 2.126, 2.126, 2.126], "ωB97M-V_bond_orders": [0.16, 0.16, 0.16, 0.16, 0.16, 0.16]}], "ωB97M-V_charges_e": {"Co": 1.44, "H₂O, on average": 0.09}, "ωB97M-V_spin_on_the_centre": 2.8, "most_positive_proton": {"on": "O", "ωB97M-V_charge_e": 0.436, "B3LYP-D4_bond_length_Å": 0.971}, "ωB97M-V_levels_eV": {"highest filled": -10.672, "lowest empty": 0.311}, "ωB97M-V_dipole_D": 8.37, "ωB97M-V_SMD_solvation_energy_kJ_per_mol": -928.8, "B3LYP-D4_zero_point_energy_kJ_per_mol": 384.8, "B3LYP-D4_symmetric_stretch_of_the_bonds_to_the_centre_cm⁻¹": 346, "symmetry_number": 24, "searched": {"relaxations by the learned potential": 396, "constitutions ranked by DFT": 13, "forms that DFT began to relax": 12}, "other_forms": [{"form": "[Co(H₂O)₅]²⁺", "spin": "quartet", "shape": "trigonal bipyramidal", "donors": {"H₂O": 5}, "free_energy_above_it_with_no_outer_waters_kJ_per_mol": {"ωB97M-V": 27.5, "PBE0-D3(BJ)": 23.6, "r²SCAN-D4": 29.8, "LC-ωPBE-D3(BJ)": 21.7}}], "its_clusters_with_outer_waters": [{"hydrogen_bonds_given_to_the_outer_waters": 12, "hydrogen_bonds_taken_from_them": 6, "ωB97M-V_charge_on_them_e": 0.52, "B3LYP-D4_bonds_to_the_centre_Å": {"H₂O": [2.138, 2.142, 2.143, 2.153, 2.156, 2.156]}, "ωB97M-V_chemical_potential_less_that_with_no_outer_waters_kJ_per_mol": -12.3}, {"hydrogen_bonds_given_to_the_outer_waters": 12, "hydrogen_bonds_taken_from_them": 3, "ωB97M-V_charge_on_them_e": 0.63, "B3LYP-D4_bonds_to_the_centre_Å": {"H₂O": [2.072, 2.134, 2.137, 2.148, 2.15, 2.172]}, "ωB97M-V_chemical_potential_less_that_with_no_outer_waters_kJ_per_mol": -23.4}, {"hydrogen_bonds_given_to_the_outer_waters": 12, "hydrogen_bonds_taken_from_them": 4, "ωB97M-V_charge_on_them_e": 0.59, "B3LYP-D4_bonds_to_the_centre_Å": {"H₂O": [2.073, 2.13, 2.151, 2.156, 2.162, 2.167]}, "ωB97M-V_chemical_potential_less_that_with_no_outer_waters_kJ_per_mol": -14.9}]}, {"species": "C₃H₅O₃⁻", "spin": "singlet", "the_ligands'_movable_protons_are_on": {"alcohol O": 1}, "most_positive_proton": {"on": "O", "ωB97M-V_charge_e": 0.384, "B3LYP-D4_bond_length_Å": 0.98}, "ωB97M-V_most_negative_donor's_charge_e": -0.77, "ωB97M-V_levels_eV": {"highest filled": -9.584, "lowest empty": 1.134}, "ωB97M-V_dipole_D": 5.83, "ωB97M-V_SMD_solvation_energy_kJ_per_mol": -272.2, "B3LYP-D4_zero_point_energy_kJ_per_mol": 213.9, "symmetry_number": 1, "searched": {"relaxations by the learned potential": 132, "constitutions ranked by DFT": 2, "forms that DFT began to relax": 1}, "its_clusters_with_outer_waters": [{"hydrogen_bonds_given_to_the_outer_waters": 1, "hydrogen_bonds_taken_from_them": 5, "ωB97M-V_charge_on_them_e": -0.31, "ωB97M-V_chemical_potential_less_that_with_no_outer_waters_kJ_per_mol": -4.3}, {"hydrogen_bonds_given_to_the_outer_waters": 1, "hydrogen_bonds_taken_from_them": 6, "ωB97M-V_charge_on_them_e": -0.35, "ωB97M-V_chemical_potential_less_that_with_no_outer_waters_kJ_per_mol": -0.4}, {"hydrogen_bonds_given_to_the_outer_waters": 0, "hydrogen_bonds_taken_from_them": 6, "ωB97M-V_charge_on_them_e": -0.38, "ωB97M-V_chemical_potential_less_that_with_no_outer_waters_kJ_per_mol": -7.4}]}, {"species": "[Co(C₃H₅O₃)(H₂O)₅]⁺", "spin": "quartet", "spins_tried": ["quartet"], "ωB97M-V_⟨S²⟩": 3.754, "coordination_number": 6, "shape": "octahedral", "opposite_each_other": ["H₂O and H₂O", "H₂O and H₂O", "H₂O and carboxyl O of C₃H₅O₃"], "bonds_to_the_centre": [{"donor": "carboxyl O of C₃H₅O₃", "B3LYP-D4_lengths_Å": [2.073], "ωB97M-V_bond_orders": [0.19]}, {"donor": "H₂O", "B3LYP-D4_lengths_Å": [2.114, 2.13, 2.133, 2.135, 2.143], "ωB97M-V_bond_orders": [0.17, 0.15, 0.16, 0.15, 0.15]}], "ωB97M-V_charges_e": {"Co": 1.43, "C₃H₅O₃": -0.77, "H₂O, on average": 0.07}, "ωB97M-V_spin_on_the_centre": 2.8, "the_ligands'_movable_protons_are_on": {"alcohol O": 1}, "most_positive_proton": {"on": "O", "ωB97M-V_charge_e": 0.434, "B3LYP-D4_bond_length_Å": 0.971}, "ωB97M-V_levels_eV": {"highest filled": -10.09, "lowest empty": 0.459}, "ωB97M-V_dipole_D": 17.5, "ωB97M-V_SMD_solvation_energy_kJ_per_mol": -388.0, "B3LYP-D4_zero_point_energy_kJ_per_mol": 541.1, "symmetry_number": 4, "searched": {"relaxations by the learned potential": 176, "constitutions ranked by DFT": 32, "forms that DFT began to relax": 9}, "other_forms": [{"form": "[Co(C₃H₅O₃)(H₂O)₄]⁺", "spin": "quartet", "shape": "octahedral", "donors": {"alcohol OH of C₃H₅O₃": 1, "carboxyl O of C₃H₅O₃": 1, "H₂O": 4}, "the_ligands'_movable_protons_are_on": {"alcohol O, bound to the centre": 1}, "free_energy_above_it_with_no_outer_waters_kJ_per_mol": {"ωB97M-V": -4.2, "PBE0-D3(BJ)": -1.5, "r²SCAN-D4": 0.9, "LC-ωPBE-D3(BJ)": -7.1}}, {"form": "[Co(C₃H₅O₃)(H₂O)₃]⁺", "spin": "quartet", "shape": "trigonal bipyramidal", "donors": {"alcohol OH of C₃H₅O₃": 1, "carboxyl O of C₃H₅O₃": 1, "H₂O": 3}, "the_ligands'_movable_protons_are_on": {"alcohol O, bound to the centre": 1}, "free_energy_above_it_with_no_outer_waters_kJ_per_mol": {"ωB97M-V": 6.7, "PBE0-D3(BJ)": 4.4, "r²SCAN-D4": 10.9, "LC-ωPBE-D3(BJ)": -2.9}}], "B3LYP-D4_harmonic_wavenumbers_cm⁻¹": "28 36 45 56 71 91 94 109 117 124 131 135 140 144 155 170 181 225 240 244 277 300 314 327 329 339 386 402 404 406 410 432 444 532 550 557 565 567 610 658 772 848 928 985 1037 1108 1136 1232 1334 1350 1379 1429 1441 1464 1580 1582 1583 1585 1586 1619 3019 3036 3062 3123 3139 3652 3749 3751 3752 3752 3799 3826 3826 3827 3827", "B3LYP-D4_atoms_Å": "Co 0.000 0.000 0.000; O -2.720 2.703 -2.555; C -1.739 3.552 -1.969; C -2.406 4.683 -1.192; C -0.781 2.736 -1.092; O -1.004 1.484 -1.043; O 0.151 3.331 -0.501; H -1.113 3.985 -2.772; H -3.089 5.233 -1.856; H -2.982 4.285 -0.342; H -1.652 5.389 -0.812; O 1.007 -1.581 1.012; O 1.219 -0.288 -1.739; O 1.364 1.408 0.791; O -1.273 -1.498 -0.832; O -1.299 0.233 1.675; H -1.963 -1.831 -0.235; H 0.996 -1.540 1.982; H 1.780 0.472 -1.966; H -1.166 -0.398 2.402; H 1.014 2.260 0.390; H -2.484 1.796 -2.284; H 0.711 -2.478 0.787; H 1.823 -1.047 -1.695; H -1.743 -1.217 -1.635; H -1.288 1.112 2.088; H 1.309 1.516 1.754", "forms_compared_with_outer_waters": {"about": "Each is from its own search, and as DFT left it. Their free energies are by ωB97M-V and the learned potential's vibrations, and are unsure by about 10 kJ/mol. ", "forms": [{"form": "[Co(C₃H₅O₃)(H₂O)₅]⁺", "spin": "quartet", "shape": "octahedral", "donors": {"carboxyl O of C₃H₅O₃": 1, "H₂O": 5}, "the_ligands'_movable_protons_are_on": {"alcohol O": 1}, "free_energy_kJ_per_mol": 0}, {"form": "[Co(C₃H₅O₃)(H₂O)₄]⁺", "spin": "quartet", "shape": "octahedral", "donors": {"alcohol OH of C₃H₅O₃": 1, "carboxyl O of C₃H₅O₃": 1, "H₂O": 4}, "the_ligands'_movable_protons_are_on": {"alcohol O, bound to the centre": 1}, "free_energy_kJ_per_mol": 3}]}, "its_clusters_with_outer_waters": [{"hydrogen_bonds_given_to_the_outer_waters": 10, "hydrogen_bonds_taken_from_them": 7, "ωB97M-V_charge_on_them_e": 0.26, "B3LYP-D4_bonds_to_the_centre_Å": {"carboxyl O of C₃H₅O₃": [2.027], "H₂O": [2.068, 2.121, 2.174, 2.187, 2.194]}, "ωB97M-V_chemical_potential_less_that_with_no_outer_waters_kJ_per_mol": -23.4}], "the_first_cluster's_B3LYP-D4_atoms_Å": "Co 0.000 0.000 0.000; O -2.707 2.707 -2.392; C -1.654 3.561 -1.941; C -2.270 4.769 -1.249; C -0.682 2.791 -1.034; O -0.890 1.551 -0.954; O 0.245 3.417 -0.453; H -1.057 3.897 -2.810; H -2.944 5.294 -1.941; H -2.843 4.456 -0.363; H -1.484 5.468 -0.933; O 0.832 -1.438 1.232; O 1.692 0.209 -1.263; O 0.788 1.430 1.436; O -0.801 -1.403 -1.474; O -1.918 -0.235 1.039; H -1.462 -1.985 -1.032; H 1.747 -1.205 1.495; H 2.179 1.062 -1.178; H -1.804 0.154 1.941; H 0.818 2.273 0.930; H -2.333 1.886 -2.796; H 0.767 -2.406 1.020; H 2.367 -0.522 -1.216; H -1.280 -0.904 -2.179; H -2.613 0.317 0.593; H 1.705 1.148 1.669; O -2.266 -2.846 0.343; H -2.294 -1.964 0.785; H -3.180 -3.162 0.300; O 0.830 0.685 -3.857; H 1.274 0.077 -4.466; H 1.169 0.448 -2.961; O -1.206 1.077 3.322; H -0.399 1.294 2.801; H -0.894 0.526 4.056; O -3.829 1.309 -0.169; H -4.601 0.834 -0.510; H -3.466 1.799 -0.942; O 1.134 -3.268 -2.035; H 0.432 -2.573 -2.011; H 1.025 -3.738 -2.875; O 3.073 0.026 1.948; H 3.759 0.312 1.290; H 3.514 0.021 2.810; O 2.829 2.704 -1.071; H 1.937 3.062 -0.844; H 3.042 3.071 -1.943; O 4.757 0.946 0.022; H 4.156 1.627 -0.347; H 4.785 0.253 -0.658; O 3.363 -1.887 -1.254; H 3.575 -2.172 -0.352; H 2.648 -2.499 -1.557; O -1.811 0.265 -3.467; H -0.867 0.422 -3.735; H -2.254 -0.080 -4.256; O -4.347 3.819 -4.331; H -5.163 3.297 -4.315; H -3.784 3.422 -3.627; O 0.301 -3.988 0.544; H -0.653 -3.762 0.496; H 0.606 -3.940 -0.388"}], "run_times": ["a search by a learned potential (OrbMol-v2, with a cheap continuum), with single points by B3LYP-D4 in C-PCM water in PySCF, 4 runs (3 to 22 atoms): 18 to 286 s each on 8 vCPUs (AMD EPYC).", "relaxation of the likeliest forms by B3LYP-D4 in C-PCM water, in PySCF, 2 runs (22 atoms): 819 to 1,046 s each on 8 vCPUs (AMD EPYC, Intel Xeon).", "a search by a learned potential (OrbMol-v2, with a cheap continuum), with single points and forces by B3LYP-D4 in C-PCM water in PySCF, 2 runs (22 to 27 atoms): 264 to 1,878 s each on 8 vCPUs (AMD EPYC).", "relaxation of the likeliest forms by B3LYP-D4 in C-PCM water, in PySCF, 2 runs (3 to 11 atoms): 17 to 46 s each on 4 vCPUs (AMD EPYC).", "vibrations by B3LYP-D4 in C-PCM water, in PySCF, 2 runs (3 to 11 atoms): 5 to 102 s each on 4 vCPUs (AMD EPYC, Intel Xeon).", "def2-TZVPD single points in PySCF, in four functionals in SMD water, and in ωB97M-V also in C-PCM and a vacuum, 10 runs (3 to 27 atoms): 11 to 1,893 s each on 4 vCPUs (AMD EPYC, Intel Xeon).", "vibrations by B3LYP-D4 in C-PCM water, in PySCF, 5 runs (16 to 27 atoms): 251 to 1,746 s each on 16 vCPUs (AMD EPYC, Intel Xeon).", "a search of outer waters by a learned potential (OrbMol-v2, with a cheap continuum), 8 runs (47 to 63 atoms): 733 to 1,534 s each on 32 vCPUs (AMD EPYC).", "relaxation with outer waters by B3LYP-D4 in C-PCM water, in PySCF, 6 runs (47 to 55 atoms): 495 to 1,806 s each on 16 vCPUs (AMD EPYC, Intel Xeon).", "vibrations with outer waters by B3LYP-D4 in C-PCM water, in PySCF, 17 runs (47 to 63 atoms): 1,474 to 4,614 s each on 32 vCPUs (AMD EPYC, Intel Xeon).", "def2-TZVPD single points in PySCF, in three functionals in SMD water, 6 runs (47 to 55 atoms): 675 to 1,709 s each on 16 vCPUs (AMD EPYC).", "relaxation of the likeliest forms by B3LYP-D4 in C-PCM water, in PySCF (27 atoms): 3,901 s on 16 vCPUs (AMD EPYC).", "relaxation with outer waters by B3LYP-D4 in C-PCM water, in PySCF, 2 runs (60 to 63 atoms): 1,475 to 2,245 s each on 32 vCPUs (AMD EPYC).", "def2-TZVPD single points in PySCF, in three functionals in SMD water, 2 runs (60 to 63 atoms): 1,076 to 1,640 s each on 32 vCPUs (AMD EPYC)."]}